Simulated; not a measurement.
{"series": "Gases in amorphous SiO₂ of low density", "what_changes": "the gas", "about": "These values are gathered from the members' own records, and the series may have further members that aren't given here. A pair of members is compared in the methods that have both. The methods disagree on it if two put it in opposite orders, each by more than any stated margin, and it's otherwise too close to tell if one is within that margin. Signs are counted likewise. A percentage is null where the mean size is within the margin. Agreement between methods doesn't show that they're right.", "quantities": [{"quantity": "the energy of solution at the lowest site, above the free gas, in eV", "methods_and_checks": ["Plane-wave PAW DFT in VASP 6.6.1, at Γ, as medians over up to five periodic amorphous cells of about 100 to 150 atoms, each with one whole, neutral molecule or atom of the gas. The cells were quenched by a learned potential, or built by bond switching with an assumed chemistry, and then relaxed by DFT. A learned potential proposed the sites and paths, with N₂ standing in for O₂ and NO, and r²SCAN+rVV10 converged those that decide. The other methods are single points at its structures, and r²SCAN alone lacks long-range dispersion. There is no zero-point or thermal term. Only the whole gas is followed. One that reacts with a film may be held more tightly, or pass through in another form, which these values leave out. r²SCAN+rVV10's medians, with zero-point energy, were compared with measurements by marks that were set beforehand. For He, Ne, H₂, O₂, Ar and N₂ in plain, melt-quenched amorphous SiO₂ they're 0.07 eV from silica glass's heats of solution on average, and five bind too strongly. That passes the mark of 0.1 eV, but is 64% of their mean size, so it shows little more than that they're small. SiO₂ of ordinary density that was built by bond switching does the same. No other member was checked."], "members": [{"member": "He", "note": "In 5 of 5 cells, r²SCAN+rVV10 gives -0.04, -0.03, -0.03, -0.04 and -0.04.", "r²SCAN+rVV10": -0.04, "rev-vdW-DF2": -0.05, "PBE0-D3(BJ)": -0.05, "r²SCAN": -0.01}, {"member": "Ne", "note": "In 5 of 5 cells, r²SCAN+rVV10 gives -0.14, -0.11, -0.13, -0.15 and -0.12.", "r²SCAN+rVV10": -0.13, "rev-vdW-DF2": -0.09, "PBE0-D3(BJ)": -0.08, "r²SCAN": -0.05}, {"member": "Ar", "note": "In 5 of 5 cells, r²SCAN+rVV10 gives -0.26, -0.23, -0.22, -0.21 and -0.23.", "r²SCAN+rVV10": -0.23, "rev-vdW-DF2": -0.21, "PBE0-D3(BJ)": -0.22, "r²SCAN": -0.08}, {"member": "Kr", "note": "In 5 of 5 cells, r²SCAN+rVV10 gives -0.33, -0.29, -0.28, -0.25 and -0.26.", "rev-vdW-DF2": -0.26, "PBE0-D3(BJ)": -0.29, "r²SCAN": -0.08}, {"member": "Xe", "note": "In 5 of 5 cells, r²SCAN+rVV10 gives -0.40, -0.37, -0.35, -0.32 and -0.33.", "rev-vdW-DF2": -0.33, "r²SCAN": -0.1}, {"member": "H₂", "note": "In 5 of 5 cells, r²SCAN+rVV10 gives -0.12, -0.10, -0.11, -0.11 and -0.12.", "r²SCAN+rVV10": -0.11, "rev-vdW-DF2": -0.12, "PBE0-D3(BJ)": -0.14, "r²SCAN": -0.04}, {"member": "HF", "note": "In 5 of 5 cells, r²SCAN+rVV10 gives -0.58, -0.54, -0.48, -0.48 and -0.48.", "rev-vdW-DF2": -0.42, "r²SCAN": -0.37}, {"member": "H₂O", "note": "In 5 of 5 cells, r²SCAN+rVV10 gives -0.48, -0.56, -0.50, -0.48 and -0.55.", "r²SCAN+rVV10": -0.5, "rev-vdW-DF2": -0.46, "PBE0-D3(BJ)": -0.44, "r²SCAN": -0.34}, {"member": "NH₃", "note": "In 5 of 5 cells, r²SCAN+rVV10 gives -0.68, -1.00, -0.82, -0.77 and -0.72.", "r²SCAN+rVV10": -0.77, "PBE0-D3(BJ)": -0.75, "r²SCAN": -0.55}, {"member": "CH₄", "note": "In 5 of 5 cells, r²SCAN+rVV10 gives -0.34, -0.30, -0.30, -0.27 and -0.29.", "r²SCAN+rVV10": -0.3, "PBE0-D3(BJ)": -0.32, "r²SCAN": -0.09}, {"member": "CO", "note": "In 5 of 5 cells, r²SCAN+rVV10 gives -0.32, -0.29, -0.29, -0.27 and -0.31.", "r²SCAN+rVV10": -0.29, "rev-vdW-DF2": -0.27, "PBE0-D3(BJ)": -0.32, "r²SCAN": -0.12}, {"member": "N₂", "note": "In 5 of 5 cells, r²SCAN+rVV10 gives -0.29, -0.25, -0.24, -0.25 and -0.27.", "r²SCAN+rVV10": -0.25, "rev-vdW-DF2": -0.25, "PBE0-D3(BJ)": -0.26, "r²SCAN": -0.08}, {"member": "NO", "note": "In 5 of 5 cells, r²SCAN+rVV10 gives -0.34, -0.29, -0.28, -0.32 and -0.31.", "r²SCAN+rVV10": -0.31, "rev-vdW-DF2": -0.26, "PBE0-D3(BJ)": -0.26, "r²SCAN": -0.13}, {"member": "O₂", "note": "In 5 of 5 cells, r²SCAN+rVV10 gives -0.29, -0.24, -0.25, -0.29 and -0.27.", "r²SCAN+rVV10": -0.27, "rev-vdW-DF2": -0.22, "PBE0-D3(BJ)": -0.21, "r²SCAN": -0.1}, {"member": "HCl", "note": "In 5 of 5 cells, r²SCAN+rVV10 gives -0.45, -0.40, -0.41, -0.40 and -0.40.", "rev-vdW-DF2": -0.37, "r²SCAN": -0.21}, {"member": "CO₂", "note": "In 5 of 5 cells, r²SCAN+rVV10 gives -0.48, -0.44, -0.47, -0.43 and -0.45.", "rev-vdW-DF2": -0.37, "r²SCAN": -0.2}, {"member": "Cl₂", "note": "In 5 of 5 cells, r²SCAN+rVV10 gives -0.54, -0.56, -0.52, -0.48 and -0.51.", "r²SCAN+rVV10": -0.52, "PBE0-D3(BJ)": -0.5, "r²SCAN": -0.2}]}, {"quantity": "the barrier to permeation, which is the highest energy on the lowest endless path minus the free gas's, in eV", "methods_and_checks": ["Plane-wave PAW DFT in VASP 6.6.1, at Γ, as medians over up to five periodic amorphous cells of about 100 to 150 atoms, each with one whole, neutral molecule or atom of the gas. The cells were quenched by a learned potential, or built by bond switching with an assumed chemistry, and then relaxed by DFT. A learned potential proposed the sites and paths, with N₂ standing in for O₂ and NO, and r²SCAN+rVV10 converged those that decide. The other methods are single points at its structures, and r²SCAN alone lacks long-range dispersion. There is no zero-point or thermal term. Only the whole gas is followed. One that reacts with a film may be held more tightly, or pass through in another form, which these values leave out. r²SCAN+rVV10's medians, with zero-point energy, were compared with measurements by marks that were set beforehand. Plain, melt-quenched amorphous SiO₂ passes, against silica glass. For He, Ne, H₂, O₂, Ar and N₂ the barriers to diffusion are off by 0.11 eV (14%) on average, and the permeabilities, at 200 to 1,000 °C, by a factor of 5. With Kr too, the permeabilities' activation energies are off by 0.16 eV (19%). Ar's barriers are too high, and O₂'s and N₂'s too low. SiO₂ of ordinary density that was built by bond switching is too open: its permeabilities are about 30 times too high, and their activation energies just miss their mark of 25%. A looser set of four barriers to diffusion, whose real films may differ from these cells, is off by 44%, and misses its mark of 35%. He's in amorphous ZrSiO₄ is within 1%, and water's is too low by under 10% in SiO₂ and by about a quarter in porous SiCOH, but H₂'s in hydrogenated carbon is six times too high. Against membranes that probably have pores or defects, with no mark, the activation energies of He and H₂ in SiC:H are six to eight times too high, and in the most methylated SiCOH, He's is about 20% too high and CO₂'s a third of the measured one. So a deposited film may pass a gas far more easily than these cells do. No other member was checked."], "members": [{"member": "He", "note": "In 5 of 5 cells, r²SCAN+rVV10 gives -0.02, -0.02, 0.00, 0.11 and -0.01. Doubts: a relaxation failed.", "r²SCAN+rVV10": -0.01, "rev-vdW-DF2": -0.02, "PBE0-D3(BJ)": -0.02, "r²SCAN": 0.02}, {"member": "Ne", "note": "In 5 of 5 cells, r²SCAN+rVV10 gives -0.08, -0.07, -0.06, 0.12 and -0.08. Doubts: a cell's value is only a lower bound; a lower path may have been missed.", "r²SCAN+rVV10": -0.07, "rev-vdW-DF2": -0.05, "PBE0-D3(BJ)": -0.05, "r²SCAN": -0.02}, {"member": "Ar", "note": "In 5 of 5 cells, r²SCAN+rVV10 gives 0.01, -0.06, 0.08, 0.65 and -0.02.", "r²SCAN+rVV10": 0.01, "rev-vdW-DF2": 0.1, "PBE0-D3(BJ)": 0.04, "r²SCAN": 0.19}, {"member": "Kr", "note": "In 5 of 5 cells, r²SCAN+rVV10 gives 0.12, 0.02, 0.19, 1.00 and 0.07.", "r²SCAN+rVV10": 0.12, "rev-vdW-DF2": 0.23, "PBE0-D3(BJ)": 0.14, "r²SCAN": 0.36}, {"member": "Xe", "note": "In 5 of 5 cells, r²SCAN+rVV10 gives 0.40, 0.23, 0.43, 1.60 and 0.28.", "rev-vdW-DF2": 0.5, "PBE0-D3(BJ)": 0.36}, {"member": "H₂", "note": "In 5 of 5 cells, r²SCAN+rVV10 gives -0.05, -0.05, -0.02, 0.17 and -0.06. Doubts: a cell's value may be too low.", "r²SCAN+rVV10": -0.05, "PBE0-D3(BJ)": -0.08, "r²SCAN": 0.02}, {"member": "HF", "note": "In 5 of 5 cells, r²SCAN+rVV10 gives -0.24, -0.23, -0.24, -0.16 and -0.23. Doubts: a cell's value may be too low; a lower path may have been missed.", "r²SCAN+rVV10": -0.23, "rev-vdW-DF2": -0.17, "PBE0-D3(BJ)": -0.17, "r²SCAN": -0.13}, {"member": "H₂O", "note": "In 5 of 5 cells, r²SCAN+rVV10 gives -0.27, -0.28, -0.26, -0.03 and -0.10. Doubts: a relaxation failed; a lower path may have been missed; a cell's value may be too low.", "r²SCAN+rVV10": -0.26, "rev-vdW-DF2": -0.22, "PBE0-D3(BJ)": -0.26, "r²SCAN": -0.16}, {"member": "NH₃", "note": "In 5 of 5 cells, r²SCAN+rVV10 gives -0.16, -0.22, -0.17, 0.18 and -0.23. Doubts: a relaxation failed; a lower path may have been missed; a cell's value may be too low.", "r²SCAN+rVV10": -0.17, "rev-vdW-DF2": -0.09, "PBE0-D3(BJ)": -0.16, "r²SCAN": 0.01}, {"member": "CH₄", "note": "In 5 of 5 cells, r²SCAN+rVV10 gives 0.09, -0.01, 0.19, 0.86 and 0.03.", "r²SCAN+rVV10": 0.09, "rev-vdW-DF2": 0.19, "PBE0-D3(BJ)": 0.09, "r²SCAN": 0.33}, {"member": "CO", "note": "In 5 of 5 cells, r²SCAN+rVV10 gives -0.14, -0.17, -0.09, 0.41 and -0.14.", "r²SCAN+rVV10": -0.14, "rev-vdW-DF2": -0.05, "PBE0-D3(BJ)": -0.11, "r²SCAN": 0.07}, {"member": "N₂", "note": "In 5 of 5 cells, r²SCAN+rVV10 gives -0.10, -0.14, -0.04, 0.48 and -0.08. Doubts: a cell's value may be too low; a relaxation failed; a cell's highest top wasn't reached.", "r²SCAN+rVV10": -0.08, "rev-vdW-DF2": -0.01, "PBE0-D3(BJ)": -0.04, "r²SCAN": 0.14}, {"member": "NO", "note": "In 5 of 5 cells, r²SCAN+rVV10 gives -0.18, -0.20, -0.14, 0.27 and -0.20. Doubts: a relaxation failed.", "rev-vdW-DF2": -0.14, "PBE0-D3(BJ)": -0.15}, {"member": "O₂", "note": "In 5 of 5 cells, r²SCAN+rVV10 gives -0.16, -0.18, -0.12, 0.26 and -0.16. Doubts: a relaxation failed.", "r²SCAN+rVV10": -0.16, "rev-vdW-DF2": -0.13, "PBE0-D3(BJ)": -0.14, "r²SCAN": -0.05}, {"member": "HCl", "note": "In 5 of 5 cells, r²SCAN+rVV10 gives -0.09, -0.13, -0.08, 0.66 and -0.13.", "r²SCAN+rVV10": -0.09, "rev-vdW-DF2": 0.01, "PBE0-D3(BJ)": -0.07, "r²SCAN": 0.14}, {"member": "CO₂", "note": "In 5 of 5 cells, r²SCAN+rVV10 gives -0.30, -0.32, -0.28, 0.35 and -0.27. Doubts: a relaxation failed; a lower path may have been missed; a cell's value may be too low.", "rev-vdW-DF2": -0.16, "PBE0-D3(BJ)": -0.21, "r²SCAN": -0.01}, {"member": "Cl₂", "note": "In 5 of 5 cells, r²SCAN+rVV10 gives -0.18, -0.18, -0.08, 0.81 and -0.10.", "r²SCAN+rVV10": -0.1, "rev-vdW-DF2": -0.02, "PBE0-D3(BJ)": -0.09, "r²SCAN": 0.26}]}, {"quantity": "the barrier to diffusion, which is the highest energy on the lowest endless path minus the lowest site's, in eV", "methods_and_checks": ["Plane-wave PAW DFT in VASP 6.6.1, at Γ, as medians over up to five periodic amorphous cells of about 100 to 150 atoms, each with one whole, neutral molecule or atom of the gas. The cells were quenched by a learned potential, or built by bond switching with an assumed chemistry, and then relaxed by DFT. A learned potential proposed the sites and paths, with N₂ standing in for O₂ and NO, and r²SCAN+rVV10 converged those that decide. The other methods are single points at its structures, and r²SCAN alone lacks long-range dispersion. There is no zero-point or thermal term. Only the whole gas is followed. One that reacts with a film may be held more tightly, or pass through in another form, which these values leave out. r²SCAN+rVV10's medians, with zero-point energy, were compared with measurements by marks that were set beforehand. Plain, melt-quenched amorphous SiO₂ passes, against silica glass. For He, Ne, H₂, O₂, Ar and N₂ the barriers to diffusion are off by 0.11 eV (14%) on average, and the permeabilities, at 200 to 1,000 °C, by a factor of 5. With Kr too, the permeabilities' activation energies are off by 0.16 eV (19%). Ar's barriers are too high, and O₂'s and N₂'s too low. SiO₂ of ordinary density that was built by bond switching is too open: its permeabilities are about 30 times too high, and their activation energies just miss their mark of 25%. A looser set of four barriers to diffusion, whose real films may differ from these cells, is off by 44%, and misses its mark of 35%. He's in amorphous ZrSiO₄ is within 1%, and water's is too low by under 10% in SiO₂ and by about a quarter in porous SiCOH, but H₂'s in hydrogenated carbon is six times too high. Against membranes that probably have pores or defects, with no mark, the activation energies of He and H₂ in SiC:H are six to eight times too high, and in the most methylated SiCOH, He's is about 20% too high and CO₂'s a third of the measured one. So a deposited film may pass a gas far more easily than these cells do. No other member was checked."], "members": [{"member": "He", "note": "In 5 of 5 cells, r²SCAN+rVV10 gives 0.02, 0.01, 0.04, 0.15 and 0.03. Doubts: a relaxation failed.", "r²SCAN": 0.02}, {"member": "Ne", "note": "In 5 of 5 cells, r²SCAN+rVV10 gives 0.06, 0.04, 0.07, 0.27 and 0.05. Doubts: a cell's value is only a lower bound; a lower path may have been missed.", "r²SCAN+rVV10": 0.06, "rev-vdW-DF2": 0.04, "PBE0-D3(BJ)": 0.02}, {"member": "Ar", "note": "In 5 of 5 cells, r²SCAN+rVV10 gives 0.27, 0.17, 0.30, 0.86 and 0.21.", "r²SCAN+rVV10": 0.27, "PBE0-D3(BJ)": 0.3, "r²SCAN": 0.29}, {"member": "Kr", "rev-vdW-DF2": 0.51, "PBE0-D3(BJ)": 0.47}, {"member": "Xe", "note": "In 5 of 5 cells, r²SCAN+rVV10 gives 0.80, 0.59, 0.78, 1.92 and 0.61.", "rev-vdW-DF2": 0.83, "r²SCAN": 0.84}, {"member": "H₂", "note": "In 5 of 5 cells, r²SCAN+rVV10 gives 0.07, 0.05, 0.10, 0.28 and 0.06. Doubts: a cell's value may be too low.", "r²SCAN+rVV10": 0.07, "rev-vdW-DF2": 0.09, "PBE0-D3(BJ)": 0.06, "r²SCAN": 0.07}, {"member": "HF", "note": "In 5 of 5 cells, r²SCAN+rVV10 gives 0.33, 0.31, 0.24, 0.32 and 0.25. Doubts: a cell's value may be too low; a lower path may have been missed.", "r²SCAN+rVV10": 0.31, "rev-vdW-DF2": 0.27, "PBE0-D3(BJ)": 0.24, "r²SCAN": 0.25}, {"member": "H₂O", "note": "In 5 of 5 cells, r²SCAN+rVV10 gives 0.21, 0.28, 0.24, 0.45 and 0.45. Doubts: a relaxation failed; a lower path may have been missed; a cell's value may be too low.", "rev-vdW-DF2": 0.24, "PBE0-D3(BJ)": 0.22, "r²SCAN": 0.22}, {"member": "NH₃", "note": "In 5 of 5 cells, r²SCAN+rVV10 gives 0.52, 0.78, 0.65, 0.95 and 0.50. Doubts: a relaxation failed; a lower path may have been missed; a cell's value may be too low.", "rev-vdW-DF2": 0.64}, {"member": "CH₄", "rev-vdW-DF2": 0.52, "r²SCAN": 0.46}, {"member": "CO", "note": "In 5 of 5 cells, r²SCAN+rVV10 gives 0.19, 0.12, 0.20, 0.67 and 0.17.", "r²SCAN+rVV10": 0.19, "rev-vdW-DF2": 0.24, "PBE0-D3(BJ)": 0.22, "r²SCAN": 0.19}, {"member": "N₂", "note": "In 5 of 5 cells, r²SCAN+rVV10 gives 0.19, 0.11, 0.20, 0.73 and 0.19. Doubts: a cell's value may be too low; a relaxation failed; a cell's highest top wasn't reached.", "r²SCAN+rVV10": 0.19, "rev-vdW-DF2": 0.25, "PBE0-D3(BJ)": 0.23, "r²SCAN": 0.22}, {"member": "NO", "note": "In 5 of 5 cells, r²SCAN+rVV10 gives 0.16, 0.09, 0.14, 0.58 and 0.11. Doubts: a relaxation failed.", "r²SCAN+rVV10": 0.14, "rev-vdW-DF2": 0.15, "PBE0-D3(BJ)": 0.12, "r²SCAN": 0.1}, {"member": "O₂", "note": "In 5 of 5 cells, r²SCAN+rVV10 gives 0.13, 0.06, 0.13, 0.55 and 0.11. Doubts: a relaxation failed.", "r²SCAN+rVV10": 0.13, "rev-vdW-DF2": 0.12, "PBE0-D3(BJ)": 0.09, "r²SCAN": 0.06}, {"member": "HCl", "r²SCAN+rVV10": 0.33, "rev-vdW-DF2": 0.38}, {"member": "CO₂", "note": "In 5 of 5 cells, r²SCAN+rVV10 gives 0.18, 0.12, 0.19, 0.78 and 0.18. Doubts: a relaxation failed; a lower path may have been missed; a cell's value may be too low.", "rev-vdW-DF2": 0.22, "PBE0-D3(BJ)": 0.21, "r²SCAN": 0.22}, {"member": "Cl₂", "rev-vdW-DF2": 0.44, "r²SCAN": 0.46}]}]}